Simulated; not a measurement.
{"series": "Si on Zn in InGaZnO₄", "what_changes": "the dopant's concentration, and with it the shape of its ordered array", "about": "These values are gathered from the members' own records, and the series may have further members that aren't given here. A pair of members is compared in the methods that have both. The methods disagree on it if two put it in opposite orders, each by more than any stated margin, and it's otherwise too close to tell if one is within that margin. Signs are counted likewise. A percentage is null where the mean size is within the margin. Agreement between methods doesn't show that they're right.", "quantities": [{"quantity": "free electrons for each dopant, with holes negative", "methods_and_checks": ["Plane-wave PAW calculations in VASP 6.6.1 (our patched build) of ordered supercells with the undoped lattice, on r²SCAN's structures (with rVV10 in a layered host), with no spin–orbit coupling. Our own script unfolds their bands onto the host's."], "members": [{"member": "4% of the Zn sites (4.9×10²⁰ cm⁻³)", "r²SCAN": 2.0, "TASK": 2.0, "LAK": 2.0}, {"member": "6.25% of the Zn sites (7.7×10²⁰ cm⁻³)", "r²SCAN": 2.0, "TASK": 2.0, "LAK": 2.0}, {"member": "11.1% of the Zn sites (1.4×10²¹ cm⁻³)", "HSE06": 2.0, "r²SCAN": 2.0, "TASK": 2.0, "LAK": 2.0}, {"member": "25% of the Zn sites (3.1×10²¹ cm⁻³)", "note": "In HSE06, r²SCAN, TASK and LAK its effect on the Fermi level is uncertain. In HSE06, r²SCAN, TASK and LAK a band edge isn't well defined.", "HSE06": 2.0, "r²SCAN": 2.0, "TASK": 2.0, "LAK": 2.0}], "agreement": {"margin": 0.15, "all methods": {"on_each_member's_sign": {"agree": 4, "disagree": 0}, "on_each_pair's_order": {"agree": 0, "disagree": 0, "too_close_to_tell": 6}}, "TASK against r²SCAN": {"on_each_member's_sign": {"agree": 4, "disagree": 0}, "on_each_pair's_order": {"agree": 0, "disagree": 0, "too_close_to_tell": 6}, "mean_difference": 0.0, "mean_absolute_difference_as_percent_of_the_mean_size": 0.0, "mean_absolute_difference_in_changes_between_members_as_percent_of_their_mean_size": null}, "LAK against r²SCAN": {"on_each_member's_sign": {"agree": 4, "disagree": 0}, "on_each_pair's_order": {"agree": 0, "disagree": 0, "too_close_to_tell": 6}, "mean_difference": 0.0, "mean_absolute_difference_as_percent_of_the_mean_size": 0.0, "mean_absolute_difference_in_changes_between_members_as_percent_of_their_mean_size": null}, "HSE06 against r²SCAN": {"on_each_member's_sign": {"agree": 2, "disagree": 0}, "on_each_pair's_order": {"agree": 0, "disagree": 0, "too_close_to_tell": 1}, "mean_difference": 0.0, "mean_absolute_difference_as_percent_of_the_mean_size": 0.0, "mean_absolute_difference_in_changes_between_members_as_percent_of_their_mean_size": null}}}, {"quantity": "the change in the gap between the host's band edges, at the undoped lattice, in eV", "methods_and_checks": ["Plane-wave PAW calculations in VASP 6.6.1 (our patched build) of ordered supercells with the undoped lattice, on r²SCAN's structures (with rVV10 in a layered host), with no spin–orbit coupling. Our own script unfolds their bands onto the host's. None of these functionals has the carriers' dynamical screening, which narrows a real doped crystal's gap, and only the hybrid has part of their exchange. The gap's narrowing by carriers missed our check: for Si in β-Ga₂O₃ and Zn in GaAs, HSE06 gave only about 12% of that inferred from measurements, and the meta-GGAs about 5%. For 11 isovalent dopants in tetrahedral hosts and In₂O₃, HSE06's change of gap, with the lattice free, always had the measured sign, and a median error of 0.02 eV, or 18% (15 to 34% in the meta-GGAs). It missed our check on the differences between one host's dopants. The array's shape matters. For 147 dopants in two shapes of cell, scaled to one concentration, r²SCAN's change of gap differed by a median of 0.012 eV (28% of it), and for one in ten by over 0.04 eV, or more than its own size. The edges are the host's own, at 0.33 of the way from Γ to Z and at Γ, and each is the mean of any states that the dopant splits, at one k-point of the cell. Its own states, a split-off one or another valley may lie further into the gap."], "members": [{"member": "4% of the Zn sites (4.9×10²⁰ cm⁻³)", "r²SCAN": -0.032, "TASK": -0.059, "LAK": -0.026}, {"member": "6.25% of the Zn sites (7.7×10²⁰ cm⁻³)", "r²SCAN": -0.012, "TASK": -0.058, "LAK": -0.003}, {"member": "11.1% of the Zn sites (1.4×10²¹ cm⁻³)", "HSE06": -0.215, "r²SCAN": 0.022, "TASK": -0.036, "LAK": 0.042}, {"member": "25% of the Zn sites (3.1×10²¹ cm⁻³)", "note": "In HSE06, r²SCAN, TASK and LAK its effect on the Fermi level is uncertain. In HSE06, r²SCAN, TASK and LAK a band edge isn't well defined."}], "agreement": {"margin": 0.01, "all methods": {"on_each_member's_sign": {"agree": 1, "disagree": 1, "too_close_to_tell": 1}, "on_each_pair's_order": {"agree": 2, "disagree": 0, "too_close_to_tell": 1}}, "TASK against r²SCAN": {"on_each_member's_sign": {"agree": 2, "disagree": 1}, "on_each_pair's_order": {"agree": 2, "disagree": 0, "too_close_to_tell": 1}, "mean_difference": -0.0437, "mean_absolute_difference_as_percent_of_the_mean_size": 198.5, "mean_absolute_difference_in_changes_between_members_as_percent_of_their_mean_size": 57.4}, "LAK against r²SCAN": {"on_each_member's_sign": {"agree": 2, "disagree": 0, "too_close_to_tell": 1}, "on_each_pair's_order": {"agree": 3, "disagree": 0}, "mean_difference": 0.0117, "mean_absolute_difference_as_percent_of_the_mean_size": 53.0, "mean_absolute_difference_in_changes_between_members_as_percent_of_their_mean_size": 25.9}}}, {"quantity": "the change in the gap once the lattice is free, in eV", "methods_and_checks": ["Plane-wave PAW calculations in VASP 6.6.1 (our patched build) of ordered supercells with the undoped lattice, on r²SCAN's structures (with rVV10 in a layered host), with no spin–orbit coupling. Our own script unfolds their bands onto the host's. None of these functionals has the carriers' dynamical screening, which narrows a real doped crystal's gap, and only the hybrid has part of their exchange. The gap's narrowing by carriers missed our check: for Si in β-Ga₂O₃ and Zn in GaAs, HSE06 gave only about 12% of that inferred from measurements, and the meta-GGAs about 5%. For 11 isovalent dopants in tetrahedral hosts and In₂O₃, HSE06's change of gap, with the lattice free, always had the measured sign, and a median error of 0.02 eV, or 18% (15 to 34% in the meta-GGAs). It missed our check on the differences between one host's dopants. The array's shape matters. For 147 dopants in two shapes of cell, scaled to one concentration, r²SCAN's change of gap differed by a median of 0.012 eV (28% of it), and for one in ten by over 0.04 eV, or more than its own size. The edges are the host's own, at 0.33 of the way from Γ to Z and at Γ, and each is the mean of any states that the dopant splits, at one k-point of the cell. Its own states, a split-off one or another valley may lie further into the gap. To that is added the undoped host's change of gap, in r²SCAN, under the strain that would free the doped cell."], "members": [{"member": "4% of the Zn sites (4.9×10²⁰ cm⁻³)", "r²SCAN": -0.047, "TASK": -0.074, "LAK": -0.041}, {"member": "6.25% of the Zn sites (7.7×10²⁰ cm⁻³)", "r²SCAN": -0.033, "TASK": -0.078, "LAK": -0.023}, {"member": "11.1% of the Zn sites (1.4×10²¹ cm⁻³)", "HSE06": -0.247, "r²SCAN": -0.01, "TASK": -0.068, "LAK": 0.01}, {"member": "25% of the Zn sites (3.1×10²¹ cm⁻³)", "note": "In HSE06, r²SCAN, TASK and LAK its effect on the Fermi level is uncertain. In HSE06, r²SCAN, TASK and LAK a band edge isn't well defined."}], "agreement": {"margin": 0.01, "all methods": {"on_each_member's_sign": {"agree": 2, "disagree": 0, "too_close_to_tell": 1}, "on_each_pair's_order": {"agree": 0, "disagree": 0, "too_close_to_tell": 3}}, "TASK against r²SCAN": {"on_each_member's_sign": {"agree": 2, "disagree": 0, "too_close_to_tell": 1}, "on_each_pair's_order": {"agree": 0, "disagree": 0, "too_close_to_tell": 3}, "mean_difference": -0.0433, "mean_absolute_difference_as_percent_of_the_mean_size": 144.4, "mean_absolute_difference_in_changes_between_members_as_percent_of_their_mean_size": 83.8}, "LAK against r²SCAN": {"on_each_member's_sign": {"agree": 2, "disagree": 0, "too_close_to_tell": 1}, "on_each_pair's_order": {"agree": 3, "disagree": 0}, "mean_difference": 0.012, "mean_absolute_difference_as_percent_of_the_mean_size": 40.0, "mean_absolute_difference_in_changes_between_members_as_percent_of_their_mean_size": 37.8}}}, {"quantity": "the Fermi level's depth into the conduction band, in eV", "methods_and_checks": ["Plane-wave PAW calculations in VASP 6.6.1 (our patched build) of ordered supercells with the undoped lattice, on r²SCAN's structures (with rVV10 in a layered host), with no spin–orbit coupling. Our own script unfolds their bands onto the host's. The rise of the absorption edge, or of the Fermi level over the valence edge, missed our check: for 10 donors in oxides and GaN, HSE06's was always above the measured one, by a median of 0.24 eV, or 82%, and the meta-GGAs' by 0.23 to 0.29 eV. It had the right order in 39 of the 41 pairs of one lab's samples that differ by over 0.05 eV. Between two shapes of cell, for 120 donors and acceptors in r²SCAN, the dopant's effect on the Fermi level differed by a median of 0.006 eV (2% of its depth), and for one in ten by over 0.04 eV (9%). Its effect on the mass differed by under 4% of the mass for nine in ten."], "members": [{"member": "4% of the Zn sites (4.9×10²⁰ cm⁻³)", "r²SCAN": 1.122, "TASK": 1.04, "LAK": 1.092}, {"member": "6.25% of the Zn sites (7.7×10²⁰ cm⁻³)", "r²SCAN": 1.409, "TASK": 1.327, "LAK": 1.379}, {"member": "11.1% of the Zn sites (1.4×10²¹ cm⁻³)", "HSE06": 1.982, "r²SCAN": 1.863, "TASK": 1.794, "LAK": 1.834}, {"member": "25% of the Zn sites (3.1×10²¹ cm⁻³)", "note": "In HSE06, r²SCAN, TASK and LAK its effect on the Fermi level is uncertain. In HSE06, r²SCAN, TASK and LAK a band edge isn't well defined.", "HSE06": 2.803, "r²SCAN": 2.554, "TASK": 2.495, "LAK": 2.534}], "agreement": {"margin": 0.03, "all methods": {"on_each_member's_sign": {"agree": 4, "disagree": 0}, "on_each_pair's_order": {"agree": 6, "disagree": 0}}, "TASK against r²SCAN": {"on_each_member's_sign": {"agree": 4, "disagree": 0}, "on_each_pair's_order": {"agree": 6, "disagree": 0}, "mean_difference": -0.073, "mean_absolute_difference_as_percent_of_the_mean_size": 4.2, "mean_absolute_difference_in_changes_between_members_as_percent_of_their_mean_size": 1.7}, "LAK against r²SCAN": {"on_each_member's_sign": {"agree": 4, "disagree": 0}, "on_each_pair's_order": {"agree": 6, "disagree": 0}, "mean_difference": -0.0272, "mean_absolute_difference_as_percent_of_the_mean_size": 1.6, "mean_absolute_difference_in_changes_between_members_as_percent_of_their_mean_size": 0.7}, "HSE06 against r²SCAN": {"on_each_member's_sign": {"agree": 2, "disagree": 0}, "on_each_pair's_order": {"agree": 1, "disagree": 0}, "mean_difference": 0.184, "mean_absolute_difference_as_percent_of_the_mean_size": 8.3, "mean_absolute_difference_in_changes_between_members_as_percent_of_their_mean_size": 18.8}}}, {"quantity": "the electrons' optical mass, in free electron masses", "methods_and_checks": ["Plane-wave PAW calculations in VASP 6.6.1 (our patched build) of ordered supercells with the undoped lattice, on r²SCAN's structures (with rVV10 in a layered host), with no spin–orbit coupling. Our own script unfolds their bands onto the host's. The masses missed our check against measured plasma energies: for 10 pairs of host and dopant, HSE06's median error was 32%, and the meta-GGAs' 19 to 34%. In HSE06, Mo in In₂O₃ got no mass, and counts as a miss. P in Ge was within 1%, Sn in In₂O₃ about 10% too light, C in GaAs 45% too heavy, and Nb in SrTiO₃ 65% too light. Two labs' masses for Al in ZnO themselves differ by a factor of 1.8. Between two shapes of cell, for 120 donors and acceptors in r²SCAN, the dopant's effect on the Fermi level differed by a median of 0.006 eV (2% of its depth), and for one in ten by over 0.04 eV (9%). Its effect on the mass differed by under 4% of the mass for nine in ten."], "members": [{"member": "4% of the Zn sites (4.9×10²⁰ cm⁻³)", "r²SCAN": 0.418, "TASK": 0.423, "LAK": 0.42}, {"member": "6.25% of the Zn sites (7.7×10²⁰ cm⁻³)", "r²SCAN": 0.498, "TASK": 0.506, "LAK": 0.496}, {"member": "11.1% of the Zn sites (1.4×10²¹ cm⁻³)", "HSE06": 0.603, "r²SCAN": 0.644, "TASK": 0.639, "LAK": 0.633}, {"member": "25% of the Zn sites (3.1×10²¹ cm⁻³)", "note": "In HSE06, r²SCAN, TASK and LAK its effect on the Fermi level is uncertain. In HSE06, r²SCAN, TASK and LAK a band edge isn't well defined.", "HSE06": 0.774, "r²SCAN": 0.881, "TASK": 0.855, "LAK": 0.86}], "agreement": {"margin": 0.06, "all methods": {"on_each_member's_sign": {"agree": 4, "disagree": 0}, "on_each_pair's_order": {"agree": 6, "disagree": 0}}, "TASK against r²SCAN": {"on_each_member's_sign": {"agree": 4, "disagree": 0}, "on_each_pair's_order": {"agree": 6, "disagree": 0}, "mean_difference": -0.0045, "mean_absolute_difference_as_percent_of_the_mean_size": 1.8, "mean_absolute_difference_in_changes_between_members_as_percent_of_their_mean_size": 7.3}, "LAK against r²SCAN": {"on_each_member's_sign": {"agree": 4, "disagree": 0}, "on_each_pair's_order": {"agree": 6, "disagree": 0}, "mean_difference": -0.008, "mean_absolute_difference_as_percent_of_the_mean_size": 1.5, "mean_absolute_difference_in_changes_between_members_as_percent_of_their_mean_size": 5.1}, "HSE06 against r²SCAN": {"on_each_member's_sign": {"agree": 2, "disagree": 0}, "on_each_pair's_order": {"agree": 1, "disagree": 0}, "mean_difference": -0.074, "mean_absolute_difference_as_percent_of_the_mean_size": 9.7, "mean_absolute_difference_in_changes_between_members_as_percent_of_their_mean_size": 27.8}}}, {"quantity": "the electrons' optical mass over that of the undoped host's rigid bands with as many, less one, in %", "methods_and_checks": ["Plane-wave PAW calculations in VASP 6.6.1 (our patched build) of ordered supercells with the undoped lattice, on r²SCAN's structures (with rVV10 in a layered host), with no spin–orbit coupling. Our own script unfolds their bands onto the host's. Between two shapes of cell, for 120 donors and acceptors in r²SCAN, the dopant's effect on the Fermi level differed by a median of 0.006 eV (2% of its depth), and for one in ten by over 0.04 eV (9%). Its effect on the mass differed by under 4% of the mass for nine in ten."], "members": [{"member": "4% of the Zn sites (4.9×10²⁰ cm⁻³)", "r²SCAN": 1.0, "TASK": 0.0, "LAK": 1.0}, {"member": "6.25% of the Zn sites (7.7×10²⁰ cm⁻³)", "r²SCAN": 0.0, "TASK": 0.0, "LAK": 0.0}, {"member": "11.1% of the Zn sites (1.4×10²¹ cm⁻³)", "HSE06": -2.0, "r²SCAN": 1.0, "TASK": 1.0, "LAK": 2.0}, {"member": "25% of the Zn sites (3.1×10²¹ cm⁻³)", "note": "In HSE06, r²SCAN, TASK and LAK its effect on the Fermi level is uncertain. In HSE06, r²SCAN, TASK and LAK a band edge isn't well defined.", "HSE06": 1.0, "r²SCAN": 11.0, "TASK": 9.0, "LAK": 10.0}], "agreement": {"margin": 8.0, "all methods": {"on_each_member's_sign": {"agree": 0, "disagree": 0, "too_close_to_tell": 4}, "on_each_pair's_order": {"agree": 2, "disagree": 0, "too_close_to_tell": 4}}, "TASK against r²SCAN": {"on_each_member's_sign": {"agree": 1, "disagree": 0, "too_close_to_tell": 3}, "on_each_pair's_order": {"agree": 2, "disagree": 0, "too_close_to_tell": 4}, "mean_difference": -0.75, "mean_absolute_difference_as_percent_of_the_mean_size": null, "mean_absolute_difference_in_changes_between_members_as_percent_of_their_mean_size": null}, "LAK against r²SCAN": {"on_each_member's_sign": {"agree": 1, "disagree": 0, "too_close_to_tell": 3}, "on_each_pair's_order": {"agree": 2, "disagree": 0, "too_close_to_tell": 4}, "mean_difference": 0.0, "mean_absolute_difference_as_percent_of_the_mean_size": null, "mean_absolute_difference_in_changes_between_members_as_percent_of_their_mean_size": null}, "HSE06 against r²SCAN": {"on_each_member's_sign": {"agree": 0, "disagree": 0, "too_close_to_tell": 2}, "on_each_pair's_order": {"agree": 0, "disagree": 0, "too_close_to_tell": 1}, "mean_difference": -6.5, "mean_absolute_difference_as_percent_of_the_mean_size": null, "mean_absolute_difference_in_changes_between_members_as_percent_of_their_mean_size": 70.0}}}, {"quantity": "the rise of the vertical absorption edge with electrons, at the undoped lattice, in eV", "methods_and_checks": ["Plane-wave PAW calculations in VASP 6.6.1 (our patched build) of ordered supercells with the undoped lattice, on r²SCAN's structures (with rVV10 in a layered host), with no spin–orbit coupling. Our own script unfolds their bands onto the host's. None of these functionals has the carriers' dynamical screening, which narrows a real doped crystal's gap, and only the hybrid has part of their exchange. The rise of the absorption edge, or of the Fermi level over the valence edge, missed our check: for 10 donors in oxides and GaN, HSE06's was always above the measured one, by a median of 0.24 eV, or 82%, and the meta-GGAs' by 0.23 to 0.29 eV. It had the right order in 39 of the 41 pairs of one lab's samples that differ by over 0.05 eV."], "members": [{"member": "4% of the Zn sites (4.9×10²⁰ cm⁻³)", "r²SCAN": 1.092, "TASK": 0.984, "LAK": 1.068}, {"member": "6.25% of the Zn sites (7.7×10²⁰ cm⁻³)", "r²SCAN": 1.416, "TASK": 1.295, "LAK": 1.395}, {"member": "11.1% of the Zn sites (1.4×10²¹ cm⁻³)", "HSE06": 1.769, "r²SCAN": 1.887, "TASK": 1.761, "LAK": 1.878}, {"member": "25% of the Zn sites (3.1×10²¹ cm⁻³)", "note": "In HSE06, r²SCAN, TASK and LAK its effect on the Fermi level is uncertain. In HSE06, r²SCAN, TASK and LAK a band edge isn't well defined."}], "agreement": {"margin": 0.03, "all methods": {"on_each_member's_sign": {"agree": 3, "disagree": 0}, "on_each_pair's_order": {"agree": 3, "disagree": 0}}, "TASK against r²SCAN": {"on_each_member's_sign": {"agree": 3, "disagree": 0}, "on_each_pair's_order": {"agree": 3, "disagree": 0}, "mean_difference": -0.118, "mean_absolute_difference_as_percent_of_the_mean_size": 8.1, "mean_absolute_difference_in_changes_between_members_as_percent_of_their_mean_size": 2.3}, "LAK against r²SCAN": {"on_each_member's_sign": {"agree": 3, "disagree": 0}, "on_each_pair's_order": {"agree": 3, "disagree": 0}, "mean_difference": -0.018, "mean_absolute_difference_as_percent_of_the_mean_size": 1.2, "mean_absolute_difference_in_changes_between_members_as_percent_of_their_mean_size": 1.9}}}, {"quantity": "the lattice's mean linear strain over the dopants' density, in Å³", "methods_and_checks": ["r²SCAN in VASP 6.6.1 (our patched build): the stress of an ordered supercell, relaxed at the undoped lattice, over the host's stiffness. Against measured lattices, for 17 dopants in Si, Ge, diamond, GaAs, GaSb and two oxides, the median error in the strain over the dopants' density was 0.25 Å³, or 9%, with every sign right, which passed our check. In those oxides, Nb's in SrTiO₃ was 1% too large, and Sn's in In₂O₃ 37% too small. It has no layered host."], "members": [{"member": "4% of the Zn sites (4.9×10²⁰ cm⁻³)", "r²SCAN": 1.89}, {"member": "6.25% of the Zn sites (7.7×10²⁰ cm⁻³)", "r²SCAN": 1.74}, {"member": "11.1% of the Zn sites (1.4×10²¹ cm⁻³)", "r²SCAN": 1.66}, {"member": "25% of the Zn sites (3.1×10²¹ cm⁻³)", "note": "In HSE06, r²SCAN, TASK and LAK its effect on the Fermi level is uncertain. In HSE06, r²SCAN, TASK and LAK a band edge isn't well defined.", "r²SCAN": 1.46}]}]}